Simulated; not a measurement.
{"formula": "Na2AgPuI6", "space_group": "R3", "property": "relaxed structure and formation energy", "method": {"name": "r²SCAN+U (U = 1 eV on Pu)", "program": "dft", "known_error": "On 18 oxides and halides of Np and Pu in our tests, each left out of the fit of its elements' energies, it missed measured formation enthalpies by 0.04 eV per atom on average, but, partly against estimated enthalpies, it put some halides 0.05 to 0.27 too low."}, "notes": ["A learned potential took the relaxation's first steps, and DFT finished it. No distortion of lower symmetry was looked for, except any that an order of spins or orbitals brings, so the crystal may be unstable against one.", "The values with spin–orbit coupling rest on a further run, with no atom moved and the spins started along c. All the others leave it out.", "The hull is built from a list of measured and predicted phases of these elements, in the same method. Most of those were relaxed by a learned potential and then loosely by DFT, which in a few left the potential's cell as it was.", "The energies of the metals with a U, and of O₂, F₂ and Cl₂, each have a shift that is fitted to measured formation enthalpies.", "The density takes Pu's mass number as 244.", "A label such as Na1 counts that element's sites, in the structure's order.", "The formation energy is relative to bcc Na, fcc Ag, Pu's fitted energy and solid I₂.", "Our list of phases has no other structure of this formula, so none was compared.", "The moments on plutonium are the spins alone, without the orbital moment, which opposes the spin and is usually as large or larger. The real moments on plutonium, and their order, may be quite different, or they may vanish. With five 5f electrons plutonium's real moment is about 1 μB at most, and with six it is zero, so a larger spin here doesn't mean a larger real moment.", "Plutonium has no stable isotope, so this crystal is radioactive.", "The formation energy isn't corrected for spin–orbit coupling.", "In our tests on NpO₂ and PuO₂, the gap in r²SCAN+U was 0.9 to 1.4 eV too narrow (against the measured gaps in McCleskey et al., J. Appl. Phys. 113, 013515, 2013).", "r²SCAN+U can choose the wrong magnetic order, or give one to a crystal that really has none."], "caution": "Some of these results are doubtful; see the notes after them.", "values": {"formation_energy_eV_per_atom": -1.223, "energy_above_hull_meV_per_atom": 29, "band_gap_eV": 1.46, "gap_is_direct": false, "least_direct_gap_eV": 1.49, "density_g_per_cm3": 5.01, "volume_Å3_per_atom": 38.4, "magnetic_order": "ferromagnetic", "kind_of_order_is_decided_in_this_method": false, "net_moment_μB_per_formula_unit": 5.0, "band_gap_with_spin_orbit_eV": 1.5, "dimensions_of_bonding": 3, "is_polar": true, "nearest_neighbours_Å": {"Ag–I": 3.01, "Pu–I": 3.11, "Na–I": 3.15}, "neighbours": {"Na1": "6 I (3 at 3.19 and 3 at 3.23 Å) [NaI₆ octahedron, angles 82 to 99°]", "Na2": "6 I (3 at 3.15 and 3 at 3.29 Å) [NaI₆ octahedron, angles 82 to 103°]", "Ag": "6 I (3 at 3.01 and 3 at 3.17 Å) [AgI₆ octahedron, angles 84 to 97°]", "Pu": "6 I (3 at 3.11 and 3 at 3.14 Å) [PuI₆ octahedron]", "I1": "1 Ag at 3.01 Å, 1 Pu at 3.14 Å and 2 Na at 3.19 and 3.29 Å", "I2": "1 Pu at 3.11 Å, 2 Na at 3.15 and 3.23 Å and 1 Ag at 3.17 Å"}, "lowest_mixture_of_other_formulas": [{"formula": "NaI", "space_group": "Fm-3m", "share_of_atoms": 0.4, "formation_energy_eV_per_atom": -1.484, "structure_is_from": "the Materials Project"}, {"formula": "PuI3", "space_group": "R-3", "share_of_atoms": 0.4, "formation_energy_eV_per_atom": -1.49, "structure_is_from": "Alexandria"}, {"formula": "AgI", "space_group": "P6_3mc", "share_of_atoms": 0.2, "formation_energy_eV_per_atom": -0.311, "structure_is_from": "the Materials Project"}], "energy_above_that_mixture_meV_per_atom": 29}, "structure": {"cell": {"a": 7.865, "c": 21.502}, "sites": [["Na", "3a", 0, 0, 0], ["Na", "3a", 0, 0, 0.4947], ["Ag", "3a", 0, 0, 0.1911], ["Pu", "3a", 0, 0, 0.6842], ["I", "9b", 0.0264, 0.6832, 0.2617], ["I", "9b", 0.0331, 0.3435, 0.7646]], "relaxed_in": "r²SCAN+U (U = 1 eV on Pu)", "before_relaxation": {"source": "a calculated one from the Alexandria database", "space_group": "R3", "cell": {"a": 7.907, "c": 21.623}, "sites": [["Na", "3a", 0, 0, 0], ["Na", "3a", 0, 0, 0.4941], ["Ag", "3a", 0, 0, 0.192], ["Pu", "3a", 0, 0, 0.6847], ["I", "9b", 0.0318, 0.6871, 0.2627], ["I", "9b", 0.0372, 0.3409, 0.7657]]}}, "notes_on_the_results": {"notes": ["Another state ties with parallel spins, which are shown by convention.", "Through its 6 I, Na1 shares a face with 1 Ag, edges with 3 Pu, and corners with 6 Na (Na–I–Na 127 to 129°) and 3 Ag. Through its 6 I, Na2 shares a face with 1 Pu, edges with 3 Ag, and corners with 6 Na (Na–I–Na 127 to 129°) and 3 Pu. Through its 6 I, Ag shares a face with 1 Na, edges with 3 Na, and corners with 3 Na and 6 Pu. Through its 6 I, Pu shares a face with 1 Na, edges with 3 Na, and corners with 3 Na and 6 Ag.", "The magnetic order is undecided, since the lowest states are too close to rank with confidence. The spins lie 7.9 Å or more apart and hardly couple, so they would be paramagnetic at all but the lowest temperatures.", "The gap depends on the order: in r²SCAN+U and on the same k-points, another state, with opposed spins and no net moment, has a gap that is 0.10 eV wider.", "An order of the f orbitals strains the crystal by up to 0.3% and shifts atoms by up to 0.01 Å, which is averaged out in the structure that is given.", "Occupations of the f shells' natural orbitals, out of 1 for each spin, with U = 1 eV on Pu: Pu, majority 1.00 × 4, 0.99, 0.09 × 2 and minority 0.04 × 2, 0.03, 0.01 × 3, 0.00. These 5f orbitals are found without spin–orbit coupling, which would mix them, so the real states are combinations of them.", "The electrons with a U may settle in several states, and this is the lowest that a search found in this cell. The orbitals with a U have less symmetry than the starting structure, and the atoms were free to follow.", "Both edges of the gap belong to the majority spin. The least direct gap within one spin lies at the zone-boundary point k = (0.5, 0, 0.5). Here k is in the reciprocal axes of the conventional cell."]}, "run_times": {"relaxation_and_ground_state": ["The learned potential PET-OMat, first guess at the structure, which DFT may not use (10 atoms): 9 s on 4 vCPUs (AMD EPYC).", "r²SCAN+U single point, 12 runs (10 atoms, spin-polarised): from 88 s (3×3×3 k-mesh, light settings) to 14 min (3×3×3 k-mesh) on 4 vCPUs (Intel Xeon), summing to 35 min.", "r²SCAN+U single point, 7 runs (20 atoms, 12 k-points, spin-polarised, light settings): 13 to 49 s each on 16 vCPUs, summing to 3.5 min.", "r²SCAN+U search for the lowest filling of the orbitals, 3 runs (10 atoms, spin-polarised, light settings): from 54 s (8 k-points) to 4.8 min (2×2×2 k-mesh) on 4 vCPUs (Intel Xeon), summing to 9.9 min.", "r²SCAN+U relaxation, 6 runs (spin-polarised): from 3.3 min (10 atoms, 3×3×3 k-mesh, 3 steps) to 7.7 min (10 atoms, 5×5×5 k-mesh, 2 steps) on 16 vCPUs, summing to 30 min.", "r²SCAN+U single point with band energies, 4 runs (10 atoms, spin-polarised): from 76 s (3×3×3 k-mesh, bands at 16 k-points) to 2.6 min (144 k-points, bands at 55 k-points) on 16 vCPUs, summing to 8.0 min.", "r²SCAN+U+SOC single point with band energies (10 atoms, 3×3×3 k-mesh, bands at 16 k-points): 7.6 min on 16 vCPUs (Intel Xeon).", "Together these used 16 vCPU-hours."]}}